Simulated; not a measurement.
{"formula": "C11H10MoNO4Pt", "space_group": "P-1", "property": "spin–orbit splittings at the band edges", "method": {"name": "r²SCAN with spin–orbit coupling", "program": "dft", "known_error": "In our tests on 11 semiconductors with no atom heavier than tellurium, r²SCAN's split-off energies were typically 5% under the measured ones (in Carrier and Wei, arXiv:cond-mat/0403409), while its gaps are usually too narrow, and its spin splittings have had only one test against measurement (Sakano et al., arXiv:1205.3005)."}, "notes": ["The bands, and so the gap, were made self-consistent with spin–orbit coupling, with no atom moved.", "The crystal has an inversion, which with time reversal keeps every level twofold, so no band's spins are split.", "Coordinates of k are in the reciprocal axes of the conventional cell."], "caution": "The crystal's structure or ground state is in some doubt; see the notes after the results.", "structure": {"cell": {"a": 7.988, "b": 8.534, "c": 9.824, "alpha": 76.58, "beta": 68.18, "gamma": 74.18}, "sites": [["N", "2i", 0.1169, 0.0601, 0.0961], ["H", "2i", 0.0672, 0.8224, 0.186], ["H", "2i", 0.0444, 0.6071, 1.0052], ["H", "2i", 0.153, 0.9061, 0.2904], ["H", "2i", 0.2178, 0.0454, 0.7123], ["H", "2i", 0.2257, 0.2591, 0.9539], ["H", "2i", 0.3007, 0.8393, 0.1197], ["H", "2i", 0.3132, 0.1778, 0.1038], ["H", "2i", 0.3817, 0.0691, 0.9505], ["H", "2i", 0.407, 0.5548, 0.923], ["H", "2i", 0.5177, 0.8288, 0.74], ["Mo", "2i", 0.2692, 0.6879, 0.6663], ["Pt", "2i", 0.373, 0.5248, 0.4306], ["C", "2i", 0.0413, 0.7777, 0.6111], ["C", "2i", 0.0595, 0.8583, 0.8718], ["C", "2i", 0.1267, 0.6915, 0.9279], ["C", "2i", 0.1606, 0.8984, 0.1786], ["C", "2i", 0.2187, 0.9236, 0.7751], ["C", "2i", 0.2226, 0.465, 0.6713], ["C", "2i", 0.2672, 0.1469, 0.023], ["C", "2i", 0.2804, 0.4915, 0.2952], ["C", "2i", 0.3212, 0.6647, 0.8858], ["C", "2i", 0.3789, 0.8082, 0.7911], ["C", "2i", 0.397, 0.7859, 0.4604], ["O", "2i", 0.0907, 0.1661, 0.4194], ["O", "2i", 0.1693, 0.3417, 0.7132], ["O", "2i", 0.2248, 0.4672, 0.2107], ["O", "2i", 0.4636, 0.8699, 0.3524]], "relaxed_in": "r²SCAN+rVV10", "starting_structure": "a measured one from the Crystallography Open Database"}, "values": {"r²SCAN_gap_without_the_coupling_eV": 1.86, "r²SCAN_gap_with_the_coupling_eV": 1.87, "valence_top_at": "near k = (0.33, 0, 0.5)", "conduction_bottom_at": "zone-boundary point k = (0, 0, 0.5)", "valence_spin_splitting_meV": 0, "valence_spin_splitting_coefficient_α_eV_Å": 0, "conduction_spin_splitting_meV": 0, "conduction_spin_splitting_coefficient_α_eV_Å": 0}, "ground_state": {"method": "r²SCAN+rVV10", "program": "dft", "energy_above_hull_meV_per_atom": 295, "magnetic_order": "none"}, "notes_on_the_results": {"notes": ["Without the coupling, neither edge is a threefold level that lies clear of the other bands, so no split-off energy is given.", "The remaining notes are on the crystal's structure and ground state.", "In our tests on crystals of molecules, so narrow a gap in r²SCAN+rVV10 was typically 25 to 40% narrower than HSE06's."]}, "run_times": {"this_property": ["r²SCAN single point, 2 runs (56 atoms): 11 s (18 k-points) and 32 s (80 k-points) on 16 vCPUs (Intel Xeon).", "r²SCAN single point with band energies, 2 runs (56 atoms, 18 k-points): 12 s (bands at 44 k-points) and 21 s (bands at 93 k-points) on 16 vCPUs.", "r²SCAN+SOC single point with band energies (56 atoms, 18 k-points, with a search for the band edges over many further k-points): 19 s on 16 vCPUs (AMD EPYC).", "Together these used 25 vCPU-minutes."]}}